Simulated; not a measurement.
{"property": "how strain changes a hop's barrier", "host": "bcc Mo", "formula": "Mo", "defect": "Zr on a site of Mo paired with a vacancy of Mo", "symbol": "Zr_Mo–v_Mo", "method": "Plane-wave PAW DFT, in a supercell of 128 sites with 4×4×4 k-points, Methfessel–Paxton smearing of 0.2 eV and the defect's own symmetry, at 0 K and without vibrations, dispersion or spin–orbit coupling. The starts are the lowest form and the highest saddle of the lowest path for long-range travel that a search with elastic bands had found in r²SCAN, without strain and with an older build. That path keeps the vacancy within 4.5 Å of the guest. PBEsol relaxed the atoms to 0.005 eV/Å without strain, and to 0.01 at each strain of the series. The saddle, to twice those forces, came from a minimum-mode search on 2×2×2 k-points that tested its curvature and order once but not its ends, and was mostly followed by relaxations across that mode and our own Newton steps along it. r²SCAN and RPBE each moved the atoms again, without strain. Each method has its own lattice and elastic constants, and its cutoff's middle is 390 eV in PBEsol, 450 eV in r²SCAN and 390 eV in RPBE. Each relaxed cell was searched for lower electronic states of that symmetry. A strained one starts from the unstrained structure and magnetic order, so another form may come lower under strain. Dipoles come from the stress less the perfect supercell's, averaged over the defect's own symmetry.", "known_error": "This kind missed its check against measurements. The main methods missed five measured migration volumes, all small and four of them in metals, by 93% of their mean size on average, and one in its sign. PBEsol came within 15% on average of ten activation volumes of diffusion in Cu, Ag, Au and Al, but those are mostly the vacancy's formation. Five interstitials' anisotropies at rest in bcc metals came within 4% on average, though four were measured only as one range. No compound or saddle's anisotropy was checked. The k-mesh suits the barrier and the migration volume, in which its error mostly cancels, but is coarse for each state's own relaxation volume and dipole. ", "definitions": "Strain and stress are positive in tension. The conventional cell's a lies along x and its b in the plane of x and y, and tensors are listed as xx, yy, zz, yz, xz and xy. The elastic dipole is minus the formation energy's slope in the strain, with the atoms' chemical potentials fixed. The relaxation volume is that energy's slope in the pressure, where 1 Å³ is 6.24 meV/GPa. It's the crystal's change of volume at a fixed number of sites. An atom's listed neighbours are only its nearest, and may leave out bonds that are over about a tenth longer. So these volumes and the series leave out the new site that a vacancy's atom may take elsewhere, which its formation volume and enthalpy would include. The barrier is the saddle's energy over the lowest form's, which needn't lie beside it, and leaves out the defect's formation. The migration dipole is the saddle's less the mean over the lowest form's orientations, and a positive migration volume means that pressure raises the barrier. Under biaxial strain the crystal is a film on the named plane with a free face, and under uniaxial stress a bar along the named direction with free sides, both by linear elasticity. Slopes are for the printed orientation under each equivalent plane or direction. The series takes at each sign the one that lowers the energy most, as if the defect could turn, and does so for the form and the saddle separately, so it gives the easiest copy of this hop, which needn't be enough for long-range travel. The barrier's slopes hold only while a strain splits the lowest form's orientations by less than kT.", "notes": [], "host_crystal": {"space_group": "Im-3m", "a_b_c_Å": {"PBEsol": [3.13, 3.13, 3.13], "r²SCAN": [3.151, 3.151, 3.151], "RPBE": [3.175, 3.175, 3.175]}, "volume_per_atom_Å3": {"PBEsol": 15.33, "r²SCAN": 15.64, "RPBE": 16.0}, "bulk_modulus_GPa": {"PBEsol": 280, "r²SCAN": 272, "RPBE": 249}, "elastic_constants_in_PBEsol_GPa": {"C11": 498, "C12": 171, "C44": 106}}, "lowest_form": {"structure_in_PBEsol": {"point_group_within_0.04_Å": "3m", "in_words": "One Zr has 7 Mo at 2.73 to 2.92 Å, and lies 0.20 Å from a site of Mo, which in the perfect crystal has 8 neighbours at a mean 2.71 Å. A site of Mo, which in the perfect crystal has 8 neighbours at a mean 2.71 Å, is empty, with 1 Zr at 2.51 Å and 7 Mo at 2.68 to 2.75 Å from its middle.", "nearest_atoms_Å": ["Zr -0.72 -0.72 0.72", "Mo 2.27 -0.82 -2.27", "Mo 2.27 2.27 0.82", "Mo -0.82 2.27 -2.27", "Mo 2.28 2.28 -2.28", "Mo -2.44 0.77 -0.77", "Mo 0.77 0.77 2.44", "Mo 0.77 -2.44 -0.77", "Mo 2.33 -0.85 0.85", "Mo -0.85 2.33 0.85", "Mo -0.85 -0.85 -2.33", "Mo -2.41 -2.41 -0.75", "Mo 0.75 -2.41 2.41", "Mo -2.41 0.75 2.41", "Mo -2.41 -2.41 2.41"]}, "Bader_charges_and_volumes_in_PBEsol": "Zr +1.07 e and 14.2 Å³", "elastic_dipole_eV": {"PBEsol": [-1.9, -1.9, -1.9, 1.5, 1.5, -1.5], "r²SCAN": [-0.6, -0.6, -0.6, 1.7, 1.7, -1.7], "RPBE": [-0.5, -0.5, -0.5, 1.6, 1.6, -1.6]}, "relaxation_volume_Å3": {"PBEsol": -1.1, "r²SCAN": -0.4, "RPBE": -0.3}}, "saddle": {"structure_in_PBEsol": {"point_group_within_0.04_Å": "m", "in_words": "One Zr has 7 Mo at 2.72 to 2.82 Å, and lies on a site of Mo, which in the perfect crystal has 8 neighbours at a mean 2.71 Å. A site of Mo, which in the perfect crystal has 8 neighbours at a mean 2.71 Å, is empty, with 1 Mo at 1.74 Å and 7 Mo at 2.65 to 2.74 Å from its middle. The host's other largest moves are Mo by 0.98 Å.", "nearest_atoms_Å": ["Zr 0.02 -1.54 1.54", "Mo 1.00 0.54 -0.54", "Mo 1.53 3.06 -3.06", "Mo -1.54 0.00 -3.08", "Mo -1.54 3.08 0.00", "Mo -1.57 3.10 -3.10", "Mo -1.62 0.00 0.00", "Mo 1.57 3.12 0.04", "Mo 1.57 0.02 3.17", "Mo 1.57 -3.17 -0.02", "Mo 1.57 -0.04 -3.12", "Mo -1.61 -3.19 0.00", "Mo 1.57 -3.17 3.17", "Mo -1.61 0.00 3.19", "Mo -1.60 -3.17 3.17"]}, "Bader_charges_and_volumes_in_PBEsol": "Zr +1.04 e and 13.6 Å³", "elastic_dipole_eV": {"PBEsol": [-2.7, -1.7, -1.7, 2.6, -2.0, 2.0], "r²SCAN": [-1.2, -0.1, -0.1, 2.7, -2.0, 2.0], "RPBE": [-0.9, 0.1, 0.1, 2.4, -1.8, 1.8]}, "relaxation_volume_Å3": {"PBEsol": -1.2, "r²SCAN": -0.3, "RPBE": -0.1}}, "hop": {"largest_moves_between_its_ends": "Mo by (1.6, -1.5, 1.5) Å", "barrier_eV": {"PBEsol": 1.39, "r²SCAN": 1.51, "RPBE": 1.33}, "migration_dipole_eV": {"PBEsol": [-0.8, 0.2, 0.2, 2.6, -2.0, 2.0], "r²SCAN": [-0.6, 0.6, 0.6, 2.7, -2.0, 2.0], "RPBE": [-0.4, 0.6, 0.6, 2.4, -1.8, 1.8]}, "migration_volume_Å3": {"PBEsol": -0.1, "r²SCAN": 0.1, "RPBE": 0.2}, "slopes_of_the_barrier": {"meV_per_%_of_biaxial_strain": {"(1 1 0), (1 0 -1)": {"PBEsol": 36, "r²SCAN": 32, "RPBE": 27}, "(1 -1 0), (1 0 1)": {"PBEsol": -40, "r²SCAN": -44, "RPBE": -40}, "(0 1 -1)": {"PBEsol": -42, "r²SCAN": -46, "RPBE": -43}, "(0 1 1)": {"PBEsol": 58, "r²SCAN": 55, "RPBE": 49}}, "meV_per_%_of_strain_under_uniaxial_stress": {"[1 0 0]": {"PBEsol": 9, "r²SCAN": 8, "RPBE": 7}, "[0 1 0], [0 0 1]": {"PBEsol": -4, "r²SCAN": -6, "RPBE": -6}}}, "classical_rates_with_an_assumed_prefactor_of_1e13_per_s": {"at_400_°C": {"log10_of_hops_per_s": {"PBEsol": 2.6, "r²SCAN": 1.7, "RPBE": 3.0}, "factor_at_1_GPa_of_pressure": {"PBEsol": 1.0, "r²SCAN": 0.99, "RPBE": 0.98}, "range_of_the_methods_in_decades": 1.3}}}, "agreement_of_the_methods": "Each of the defect's volumes and slopes has 3 methods. Of the 7 that aren't close to zero, they agree on every sign, and their range is a median 23% of the largest size.", "series_in_PBEsol": {"hydrostatic_pressure": {"volume_change_%": [-1.5, 0.0, 1.5], "pressure_GPa": [4.34, 0.0, -4.06], "lowest_form": {"mean_distance_from_Zr_to_its_7_nearest_Mo_Å": [2.772, 2.789, 2.806], "mean_distance_from_an_empty_site_of_Mo_to_its_neighbours_Å": [2.666, 2.684, 2.702]}, "saddle": {"mean_distance_from_Zr_to_its_7_nearest_Mo_Å": [2.749, 2.765, 2.782], "mean_distance_from_an_empty_site_of_Mo_to_its_neighbours_Å": [2.557, 2.573, 2.59]}, "barrier_eV": [1.383, 1.386, 1.387]}, "biaxial_strain_on_(1 1 0)_unless_another_is_named": {"strain_%": [-2.0, -1.0, 0.0, 1.0, 2.0], "stress_GPa": [-10.17, -4.84, 0.0, 4.36, 8.28], "volume_change_per_unit_strain": 1.09, "lowest_form": {"plane": ["(1 -1 0)", "(1 -1 0)", null, "(1 1 0)", "(1 1 0)"], "mean_distance_from_Zr_to_its_7_nearest_Mo_Å": [2.779, 2.783, 2.789, 2.808, 2.827], "mean_distance_from_an_empty_site_of_Mo_to_its_neighbours_Å": [2.655, 2.67, 2.684, 2.696, 2.709]}, "saddle": {"plane": ["(0 1 1)", "(0 1 1)", null, "(0 1 -1)", "(0 1 -1)"], "mean_distance_from_Zr_to_its_7_nearest_Mo_Å": [2.749, 2.757, 2.765, 2.779, 2.794], "mean_distance_from_an_empty_site_of_Mo_to_its_neighbours_Å": [2.549, 2.562, 2.573, 2.586, 2.599]}, "barrier_eV": [1.301, 1.35, 1.386, 1.368, 1.343]}, "uniaxial_stress_along_[1 0 0]_unless_another_is_named": {"strain_%": [-1.0, 0.0, 1.0], "stress_GPa": [-4.2, 0.0, 4.0], "volume_change_per_unit_strain": 0.49, "lowest_form": {"mean_distance_from_Zr_to_its_7_nearest_Mo_Å": [2.784, 2.789, 2.795], "mean_distance_from_an_empty_site_of_Mo_to_its_neighbours_Å": [2.678, 2.684, 2.689]}, "saddle": {"direction": ["[1 0 0]", null, "[0 1 0]"], "mean_distance_from_Zr_to_its_7_nearest_Mo_Å": [2.761, 2.765, 2.771], "mean_distance_from_an_empty_site_of_Mo_to_its_neighbours_Å": [2.568, 2.573, 2.578]}, "barrier_eV": [1.369, 1.386, 1.375]}}, "run_times": ["PBEsol relaxation and search for lower states of the perfect supercell, in the DFT code (128 atoms): 115 s on 32 vCPUs (AMD EPYC).", "PBEsol relaxation and search for lower states, in the DFT code (127 atoms): 1,027 s on 32 vCPUs (AMD EPYC).", "PBEsol relaxations and searches for lower states under strain of the perfect supercell, in the DFT code, 7 runs (128 atoms): 146 to 1,372 s each on 32 vCPUs (AMD EPYC, Intel Xeon).", "PBEsol relaxations and searches for lower states under strain, in the DFT code, 3 runs (127 atoms): 2,013 to 6,216 s each on 32 vCPUs (AMD EPYC, Intel Xeon).", "PBEsol saddle search, in the DFT code (127 atoms): 1,275 s on 32 vCPUs (AMD EPYC).", "PBEsol saddle search and search for lower states, in the DFT code, in which at least one calculation stopped for want of memory (127 atoms): 3,380 s on 32 vCPUs (Intel Xeon).", "PBEsol saddle search and search for lower states, in the DFT code (127 atoms): 2,575 s on 32 vCPUs (Intel Xeon).", "PBEsol saddle searches and searches for lower states under strain, in the DFT code, in which at least one calculation stopped for want of memory, 3 runs (127 atoms): 1,633 to 2,797 s each on 32 vCPUs (AMD EPYC).", "PBEsol saddle searches and searches for lower states under strain, in the DFT code, 3 runs (127 atoms): 4,416 to 5,005 s each on 32 vCPUs (AMD EPYC, Intel Xeon).", "r²SCAN relaxation and search for lower states of the perfect supercell, in the DFT code (128 atoms): 70 s on 32 vCPUs (AMD EPYC).", "r²SCAN relaxation and search for lower states, in the DFT code (127 atoms): 919 s on 32 vCPUs (Intel Xeon).", "r²SCAN saddle search and search for lower states, in the DFT code (127 atoms): 2,249 s on 32 vCPUs (Intel Xeon).", "RPBE relaxation and search for lower states of the perfect supercell, in the DFT code (128 atoms): 49 s on 32 vCPUs (AMD EPYC).", "RPBE relaxation and search for lower states, in the DFT code (127 atoms): 403 s on 32 vCPUs (AMD EPYC).", "RPBE saddle search and search for lower states, in the DFT code (127 atoms): 1,215 s on 32 vCPUs (Intel Xeon)."]}